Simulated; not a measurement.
{"formula": "Cs2AgPuBr6", "space_group": "Fm-3m", "property": "band gap", "method": {"name": "HSE06, without phonons or spin–orbit coupling", "program": "dft", "known_error": "We have no test on such magnets, and in our tests on four magnetic dioxides of actinides HSE06 missed the measured gap by 0.3 eV on average."}, "notes": ["Whether the gap is direct is judged in the zone of the magnetic cell, which is twice as large as the crystal's primitive cell and folds its bands.", "Spin–orbit coupling, which is left out, splits a partly filled f shell, and may change this gap markedly.", "The remaining notes are on the crystal's structure and ground state.", "A partly filled 5f shell has several states in r²SCAN, and a calculation can end in one that is up to 0.1 eV per atom above the lowest, with another gap and another ranking of the magnetic orders.", "r²SCAN puts the filled 5f levels of plutonium too high and the empty ones too low, so the real gap may be much wider than r²SCAN's, as it was by 1.5 to 2 eV in our tests of three dioxides.", "r²SCAN+rVV10 can choose the wrong magnetic order, or give one to a crystal that really has none."], "caution": "Some of these results are doubtful; see the notes after them.", "values": {"band_gap_eV": 3.09, "gap_type": "indirect", "least_direct_gap_eV": 3.13, "band_gap_with_spin_orbit_eV": null}, "structure": {"cell": {"a": 11.284}, "sites": [["Cs", "8c", 0.25, 0.25, 0.25], ["Ag", "4a", 0, 0, 0], ["Pu", "4b", 0.5, 0.5, 0.5], ["Br", "24e", 0.2483, 0, 0]], "relaxed_in": "r²SCAN+rVV10", "starting_structure": "a guess, made by putting other elements into another crystal's structure, and relaxing or resizing it with learned potentials"}, "ground_state": {"method": "r²SCAN+rVV10", "program": "dft", "energy_above_hull_meV_per_atom": 0, "band_gap_eV": 1.06, "band_gap_with_spin_orbit_eV": 0.93, "magnetic_order": "antiferromagnetic", "kind_of_order_is_decided_in_this_method": false}, "notes_on_the_results": {"notes": ["HSE06's state is the lower of two that were found with the d or f orbitals filled differently, by 45 meV per atom.", "HSE06 with spin–orbit coupling isn't set up here for magnets. The change that the coupling makes in r²SCAN+rVV10 would leave a gap of 2.96 eV, but what it does to this partly filled shell there needn't hold in HSE06.", "The remaining notes are on the crystal's structure and ground state.", "The ground state's moments on plutonium are the spins alone, without the orbital moments that spin–orbit coupling brings. The real moments on plutonium, and their order, may be quite different, or they may vanish.", "The magnetic order is undecided, since the states that were compared may fill their orbitals differently.", "In its magnetic order, a distortion shifts atoms by up to 0.01 Å, which is averaged out in the structure that is given."]}, "run_times": {"this_property": ["HSE06 single point with band energies, 2 runs (20 atoms, 18 k-points, bands at 4 k-points, spin-polarised): 5.2 to 6.7 min each on 32 vCPUs (Intel Xeon).", "PBEsol+U single point, 2 runs (20 atoms, 4 k-points, spin-polarised): 22 to 31 s each on 4 vCPUs (Intel Xeon).", "PBEsol+U search for the lowest filling of the orbitals (20 atoms, 4 k-points, spin-polarised, light settings): 66 s on 4 vCPUs (Intel Xeon).", "Together these used 6.5 vCPU-hours."]}}